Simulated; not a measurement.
{"title": "Diffusion of Y through Ta, by vacancies", "series": ["Guests in Ta, on the host's site", "Y in elemental metals, on the host's site"], "method": "Plane-wave PAW DFT in our DFT code, in a neutral periodic cell of the ideal crystal, of fixed size, at 0 K, with no zero-point energy or spin–orbit coupling. The learned potential PET-OMat-S 1.0 proposed starting structures, and gives none of the values. r²SCAN relaxed them with quicker settings: a 2×2×2 k-mesh, a smearing of 0.2 eV, coarser grids, larger cores for a host's late metals, and plane waves that fade out around 390 eV. r²SCAN's energies are single points at those structures, on a 5×5×5 mesh (interpolated from a coarser one) with that cutoff at 390 eV and a search for lower electronic and magnetic states, and are extrapolated from a smearing of 0.1 eV to none. PBEsol, RPBE and optB86b-vdW gave single points on the coarse mesh, with spin only where r²SCAN has moments and with those structures stretched to each one's own lattice, and take r²SCAN's correction for the mesh. Tantalum has 13 valence electrons.", "search": "The potential found 3 forms and tried 16 paths between them. r²SCAN then made 4 relaxations, screened the saddles that could matter by single points, and made 2 climbing-image elastic bands, from bent starts. No saddle's vibrations were calculated. The search allows one vacancy, within 5.2 Å of the guest, and at most one host atom on a wrong site, so it leaves out clusters of vacancies. This is diffusion through the perfect lattice, while in a real film grain boundaries are often much faster.", "definitions": "The migration barrier is the highest saddle of the lowest path found on which the guest can travel without end, over the defect's lowest form. The pair has to travel as a whole, so the vacancy must also get round the guest, or leave it and come back. A binding energy is positive where the two attract. The activation energies are the highest saddle over the lone guest on its site, with and without the cost of making the vacancy, and hold at low temperature while few guests are paired. But where a vacancy costs less than the binding energy, most guests on these sites are paired in equilibrium, so the one with equilibrium vacancies counts from the pair, and equals the migration barrier. Clusters aren't allowed for. A guest that prefers another sort of site has to pay that difference too. A removed host atom joins the host. A relaxation volume is by how much the defect would swell a free crystal, and directions are on the conventional cell's three axes.", "known_errors": "Against measurements, the main method's activation energies were 7% off on average (0.23 eV, and at worst 32% too low, for Pt in Pt) for self-diffusion in 9 metals, and 6% off on average (0.22 eV, and at worst 17% too high, for Al in Zr) for 14 solutes in Ni, W, Ti and Zr. Differences between guests in one host were off by 0.28 eV, which is 74% of their mean size, and 10 of the 11 over 0.3 eV had the right sign. That misses our mark for the differences. The barrier wasn't checked apart from the other terms. In tests, a final mesh 1.6 times as dense moved 9 barriers by 0.01 eV on average (0.4% of their size, and 0.03 eV at most), and 21 vacancies' formation energies by 0.03 eV on average (1.4% of their size, and 0.13 eV at most). Cells of twice the size moved 14 barriers by 0.09 eV on average (3.0% of their size, and 0.39 eV at most), and 12 vacancies' formation energies by 0.07 eV on average (2.3% of their size, and 0.29 eV at most). VASP in our DFT code's place moved 7 barriers by 0.01 eV on average (0.3% of their size, and 0.02 eV at most), and 4 vacancies' formation energies by 0.01 eV on average (0.3% of their size, and 0.02 eV at most). The search can miss a lower path or form. Of 53 routes that a test searched again, twice as hard and with other potentials, 4 ended with a saddle or a resting form over 0.1 eV lower, and 2 with one that much higher, by up to 23% of the barrier. Binding energies are less sure in proportion. The denser mesh moved 7 of them by 0.03 eV on average (9% of their size, and 0.06 eV at most), and the larger cells moved 10 by 0.04 eV (10%, and 0.14 eV at most).", "doubts": ["Some of these results are doubtful; see the notes after them."], "host": {"name": "Ta", "structure": "body-centred cubic", "space_group": "Im-3m (229)", "r²SCAN lattice constants, Å": [3.305, 3.305, 3.305], "r²SCAN bulk modulus, GPa": 201, "supercell": "108 sites, at least 14.02 Å from their images"}, "values": {"migration barrier, eV": {"r²SCAN": 1.04, "PBEsol": 1.07, "RPBE": 0.94, "optB86b-vdW": 1.03}, "vacancy's formation energy, eV": {"r²SCAN": 3.17, "PBEsol": 3.27, "RPBE": 2.95, "optB86b-vdW": 3.19}, "activation energy with equilibrium vacancies, eV": {"r²SCAN": 3.08, "PBEsol": 3.24, "RPBE": 2.86, "optB86b-vdW": 3.15}, "binding energy of the lowest pair, eV": {"r²SCAN": 1.13, "PBEsol": 1.11, "RPBE": 1.03, "optB86b-vdW": 1.07}, "activation energy at a fixed concentration of vacancies, eV": {"r²SCAN": -0.09, "PBEsol": -0.04, "RPBE": -0.09, "optB86b-vdW": -0.03}, "r²SCAN binding energy of a pair 4.67 Å apart, partly with the quicker settings, eV": 0.24, "the path's highest hop that moves the guest": {"in which": "the guest moves 1.51 Å", "its top over the lowest pair, eV": {"r²SCAN": 0.22, "PBEsol": 0.19, "RPBE": 0.19, "optB86b-vdW": 0.19}}, "directions": "That barrier is for travel in all three dimensions.", "agreement": "r²SCAN, PBEsol, RPBE and optB86b-vdW put the migration barrier from 0.94 to 1.07 eV, a spread of 13% of r²SCAN's value."}, "rates": {"about": "Each is log₁₀ of a rate in s⁻¹, as ν exp(−E/kT) with that functional's energy. ν is 2.2 THz, the frequency in a sine-shaped well of the limiting hop's r²SCAN height, length and mass. That leaves out the entropy and the number of equivalent hops, which can add two or more decades, and an error of 0.1 eV is 0.75 decades at 400 °C.", "one pair's passages over the highest saddle": {"100 °C": {"r²SCAN": -1.7, "PBEsol": -2.2, "RPBE": -0.4, "optB86b-vdW": -1.6}, "400 °C": {"r²SCAN": 4.5, "PBEsol": 4.3, "RPBE": 5.3, "optB86b-vdW": 4.6}, "800 °C": {"r²SCAN": 7.5, "PBEsol": 7.3, "RPBE": 7.9, "optB86b-vdW": 7.5}}, "one guest atom's, with equilibrium vacancies": {"100 °C": {"r²SCAN": -29.2, "PBEsol": -31.4, "RPBE": -26.3, "optB86b-vdW": -30.2}, "400 °C": {"r²SCAN": -10.7, "PBEsol": -11.9, "RPBE": -9.1, "optB86b-vdW": -11.3}, "800 °C": {"r²SCAN": -2.1, "PBEsol": -2.9, "RPBE": -1.1, "optB86b-vdW": -2.5}}}, "the lowest form, in r²SCAN": {"form": "The guest is on a site of Ta, 0.68 Å from its centre. Empty site: Ta (2.2 Å from the guest).", "guest's nearest atoms' distances, Å": {"Ta": [2.87, 2.87, 2.87, 3.04, 3.05, 3.05, 3.15, 3.15, 3.16, 3.49]}, "guest's Bader charge, e": 1.14, "guest's Bader volume, Å³": 15.8, "guest's moment, μB": 0.0, "relaxation volume, Å³": -0.2, "atoms around the guest (x y z from it, Å)": "Ta -2.20 1.30 -1.30; Ta 1.29 -2.22 -1.30; Ta 1.29 1.30 2.22; Ta 2.99 -0.37 0.37; Ta -0.37 3.00 0.38; Ta -0.37 -0.38 -3.00; Ta -2.03 -2.04 -1.28; Ta -2.03 1.28 2.04; Ta 1.28 -2.04 2.04; Ta -2.01 -2.01 2.01"}, "the highest saddle, in r²SCAN": {"on a hop in which": "an atom of Ta moves 2.36 Å", "that atom's nearest atoms' distances, Å": {"Ta": [2.71, 2.82, 2.82, 2.82, 2.83, 2.89, 3.26, 3.28, 3.52], "Y": [3.21]}, "guest's nearest atoms' distances, Å": {"Ta": [2.91, 2.92, 2.96, 3.04, 3.08, 3.08, 3.12, 3.18, 3.2, 3.21, 3.23, 3.54, 3.55, 3.57]}, "guest's Bader charge, e": 1.24, "guest's Bader volume, Å³": 14.8, "guest's moment, μB": 0.0, "relaxation volume, Å³": 1.0, "atoms around the guest (x y z from it, Å)": "Ta -2.01 -1.52 1.46; Ta 1.50 2.03 1.47; Ta 1.55 -1.56 -1.98; Ta -1.89 1.88 1.47; Ta 1.48 1.88 -1.94; Ta -1.87 -1.48 -1.95; Ta -0.18 0.18 3.11; Ta 3.16 0.26 -0.23; Ta -0.26 -3.18 -0.24; Ta 2.19 -2.21 0.76; Ta -1.86 1.85 -1.89"}, "path": {"about": "Energies here are r²SCAN's with the quicker settings, over form A, which is the lowest with the final ones. These hops can be repeated without end, and each round advances the guest by 0.95 Å along [1 -1 1] on average.", "forms": {"A": {"energy, eV": 0.0, "form": "The guest is on a site of Ta, 0.68 Å from its centre. Empty site: Ta (2.2 Å from the guest)."}, "B": {"energy, eV": 0.89, "form": "The guest is on a site of Ta, 0.1 Å from its centre. Empty site: Ta (4.6 Å from the guest)."}}, "hops": [{"from": "A", "to": "B", "in which": "an atom of Ta moves 2.36 Å", "top, eV": 1.06}, {"from": "B", "to": "A", "in which": "an atom of Ta moves 2.36 Å", "top, eV": 1.06}, {"from": "A", "to": "A", "in which": "the guest moves 1.51 Å", "top, eV": 0.24}]}, "notes_on_the_results": {"doubts": ["In r²SCAN the guest and a vacancy on the Ta sites still attract by 0.24 eV when 4.67 Å apart. If that comes from the cell's size, that site's solution, binding and activation energies are off by up to as much."]}, "run_times": ["r²SCAN relaxation of the perfect supercell, in our DFT code (108 atoms): 93 s on 16 vCPUs (AMD EPYC).", "r²SCAN single points at the full cutoff, on the fine mesh with a search for lower electronic states, and on the coarse mesh, in our DFT code, 2 runs (107 to 108 atoms): 811 to 995 s each on 16 vCPUs (AMD EPYC).", "single points in PBEsol, RPBE, optB86b-vdW, in our DFT code, 2 runs (107 to 108 atoms): 147 to 170 s each on 8 vCPUs (AMD EPYC).", "relaxations of a reference crystal or molecule in each functional, in our DFT code, 4 runs (1 to 2 atoms): 5 to 22 s each on 8 vCPUs (AMD EPYC, Intel Xeon).", "a search for forms and paths with the learned potential PET-OMat-S 1.0, which only proposes structures (107 atoms): 129 s on 8 vCPUs (Intel Xeon).", "a stretch of the search for the lowest path, which is many r²SCAN relaxations and elastic bands, in our DFT code (107 atoms): 75 s on one H100.", "r²SCAN single points at the full cutoff, on the fine mesh with a search for lower electronic states, and on the coarse mesh, in our DFT code, 4 runs (107 to 108 atoms): 39 to 54 s each on one H100.", "single points in PBEsol, RPBE, optB86b-vdW, in our DFT code, 2 runs (107 to 108 atoms): 10 to 20 s each on one H100.", "a search for single sites' forms with the learned potential PET-OMat-S 1.0, which only proposes structures, 2 runs (107 to 108 atoms): 59 to 107 s each on 4 vCPUs (AMD EPYC).", "r²SCAN relaxations of one site, in our DFT code, 2 runs (107 to 108 atoms): 90 to 175 s each on 8 vCPUs (AMD EPYC, Intel Xeon 6975P-C)."]}